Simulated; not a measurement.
{"film": "amorphous Si₃N₄", "guest": "V", "method": "Plane-wave PAW DFT in our DFT code, at Γ, in fixed periodic cells with one added atom of the guest. Many starts were proposed by a learned potential, and r²SCAN found every structure here, with a cutoff of 330 eV, coarse grids and a held total spin. Energies are single points at those structures, with a free spin and the program's search for lower electronic states, in r²SCAN, r²SCAN+rVV10 and PBEsol at 570 eV, and in HSE06 and DD-PBE0 at 510 eV. (The cutoffs are smooth, and the program's warnings quote their upper ends, 10% higher.) Another method may prefer another site, spin or path than r²SCAN's. DD-PBE0 is PBE0 with 1/ε∞ of exact exchange, here 0.24. A full shell with a wide gap was tested for a magnetic state only in r²SCAN. There is no spin–orbit coupling, and no thermal or zero-point term. A cell's highest filled and lowest empty Kohn–Sham levels are given where they lie at the guest, shifted for its images, which can put them outside the gap.", "cells": "The film is modelled by 6 periodic cells, with no surface, which were chosen from 32 for a low energy, a wide gap and few dangling bonds. First learned NEP potentials quenched them from the melt at a median rate of about 20 K/ps and a chosen density, with springs against gas molecules, and the learned PET-MAD-S 1.6 annealed those. r²SCAN, in an earlier build of our DFT code, then aged each by keeping whichever of over 100 local disturbances lowered it, and r²SCAN+rVV10 relaxed it to zero stress. This record uses 4 of them.", "check_against_measurements": "We found no measured energy of solution or charge level to check these against. Ten ions' bonds in silica, two silicate glasses and As₂Se₃ were a mean of 3.7% from those in X-ray absorption, and mostly too long, which missed our mark of 3%. The measured ions have compensating charges nearby, which these lack, and six are in a glass of another composition.", "known_errors": "Cells scatter by a median 0.14 eV, and in 10 trials another seed's first search moved the stablest energy by a mean of 0.15 eV (each about 6% of a typical one), and at worst by 0.65 eV. In cells four times as large, 9 energies at charge +1 moved by a mean of 0.02 eV (about 1%), 16 at +2 by 0.10 eV (2%), and 10 at higher charges by 0.25 eV (5%), and at worst by 0.53 eV. About a tenth of charged sites have a potential that is centred away from the guest, and can be further off. VASP's r²SCAN, at the same structures, differed from 21 energies of solution by a mean of 0.04 eV (1.5%). A search twice as hard found a site over 0.1 eV lower for 16 of 81 charges, and ended that much higher for 3. Real films have rarer and deeper sites, and other defects, than a few small cells do, and their density may differ.", "film_alone": {"atoms_in_a_cell": {"N": 64, "Si": 48}, "density_g_per_cm3": 3.08, "r²SCAN_permittivity_at_Γ_as_a_median_of_three_cells": {"static": 8.44, "optical": 4.11}, "gap_at_Γ_eV": {"r²SCAN": 3.44, "r²SCAN+rVV10": 3.4, "PBEsol": 2.91, "HSE06": 4.31, "DD-PBE0": 4.98}, "flaws_summed_over_these_cells": {"N with 4 bonds": 14, "N with 2 bonds": 8, "Si with 5 bonds": 6}}, "definitions": "An energy of solution is that of moving one atom from its own crystal (bcc V, relaxed in each semilocal method on a dense mesh), or from the vacuum, to the lowest site found in a cell. Any electrons go to or from the middle of that method's gap. A real contact sets another Fermi level, and each eV higher adds the charge × 1 eV, so a negative energy needn't mean that the metal dissolves. A charge is the whole cell's, and needn't be the guest's oxidation state. Its images are corrected by Kumagai and Oba's scheme. Charges from 0 to +4 were tried. A learned potential relaxed over 100 starts in a cell, in its voids and its bonds, and at each charge r²SCAN relaxed the lowest few and some others. In cell 1 r²SCAN also started from low sites found there for Cr. The guest replaces no atom, so a slow reaction with the film could end lower. A charge has values only if r²SCAN leaves no loose electron, hole or spin in the film in at least half of the cells, though the film's own bonds may take up or give a pair of electrons. A level under 0 or over the gap lies in a band. Two of the film's atoms count as bonded up to 0.33 Å over their covalent radii's sum, unless both are Si, Ge, B or P and they share two or more N, O or C neighbours. A bond is listed as broken or made only if their distance also changes by over 0.5 Å, and a metal's contacts with metals, Si or Ge aren't listed.", "stablest_charge_at_mid-gap": {"r²SCAN": "0", "r²SCAN+rVV10": "0", "PBEsol": "0", "HSE06": "+2", "DD-PBE0": "+2"}, "its_mean_energy_of_solution_eV": {"from_its_crystal": {"r²SCAN": 0.42, "r²SCAN+rVV10": 0.31, "PBEsol": 1.05}, "from_the_free_atom": {"r²SCAN": -4.23, "r²SCAN+rVV10": -4.6, "PBEsol": -4.93, "HSE06": -4.03, "DD-PBE0": -4.05}}, "references'_moments_μB": {"the_free_atom": 5.0}, "mean_charge_levels_over_the_valence_edge_eV": {"r²SCAN": {"+4/+3": -1.1, "+3/+2": 0.6, "+2/0": 1.61}, "r²SCAN+rVV10": {"+4/+3": -1.09, "+3/+2": 0.6, "+2/0": 1.6}, "PBEsol": {"+4/+3": -0.97, "+3/+2": 0.62, "+2/0": 1.42}, "HSE06": {"+4/+3": -0.82, "+3/+2": 1.18, "+2/0": 2.22}, "DD-PBE0": {"+4/+3": -0.48, "+3/+2": 1.52, "+2/0": 2.56}}, "methods_agree_on": {"the_stablest_charge": false, "the_sign_from_its_crystal": true, "the_sign_from_the_free_atom": true}, "by_charge": {"0": {"mean_from_its_crystal_eV": {"r²SCAN": 0.42, "r²SCAN+rVV10": 0.31, "PBEsol": 1.05}, "mean_from_the_free_atom_eV": {"r²SCAN": -4.23, "r²SCAN+rVV10": -4.6, "PBEsol": -4.93, "HSE06": -3.89, "DD-PBE0": -3.91}, "r²SCAN_lowest_sites": {"cell 1": {"from_its_crystal_eV": 0.69, "film's_bonds_changed": {"broken": {"Si–N": 1}}, "neighbours_Å": "N 2.16, N 2.26, N 2.36, N 2.36, Si 2.49", "guest's_Bader_charge_e": 1.23, "cell's_moment_μB": 3.0, "guest's_Hirshfeld_moment_μB": 2.61, "highest_filled_level": {"over_the_film's_valence_edge_eV": 1.16, "share_on_the_guest": 0.79}, "lowest_empty_level": {"over_the_film's_valence_edge_eV": 2.92, "share_on_the_guest": 0.57}, "atoms_within_3.6_Å_of_the_guest_xyz": "N 0.12 1.90 1.03; N 1.12 1.36 -1.42; N 0.37 -0.48 2.27; N 1.76 -1.57 0.10; Si -2.36 0.73 -0.24; Si 1.19 1.06 2.20; Si 0.90 -2.02 1.62; Si 0.85 2.76 -0.33; N -0.62 -2.67 1.12; N -1.95 1.86 -1.51; N 2.73 0.57 1.66; Si -1.48 2.21 1.90; Si 0.77 0.95 -3.13; Si 3.27 -0.73 0.56; Si -0.93 -3.40 -0.42; N -2.07 -2.51 -1.44; Si 2.85 0.98 -1.92; N -0.83 0.40 -3.45"}, "cell 2": {"from_its_crystal_eV": 0.75, "film's_bonds_changed": {"broken": {"Si–N": 2}}, "neighbours_Å": "N 1.88, N 2.07, N 2.27, N 2.33, Si 2.33, Si 2.51", "guest's_Bader_charge_e": 1.4, "cell's_moment_μB": 1.0, "guest's_Hirshfeld_moment_μB": 1.15, "highest_filled_level": {"over_the_film's_valence_edge_eV": 0.84, "share_on_the_guest": 0.32}, "lowest_empty_level": {"over_the_film's_valence_edge_eV": 2.26, "share_on_the_guest": 0.61}, "atoms_within_3.6_Å_of_the_guest_xyz": "N -1.40 1.24 0.18; N 1.50 1.08 -0.93; N 1.30 0.59 1.76; N 0.24 -2.17 -0.82; Si -1.49 -1.66 -0.68; Si -1.00 0.00 -2.31; Si -2.47 0.78 1.40; Si 1.23 -1.62 -2.23; Si 1.35 2.70 -0.48; Si -1.54 2.47 -1.03; Si 2.67 -0.47 1.51; Si 0.11 0.55 3.07; N -0.05 -2.48 1.91; Si 0.97 -2.97 0.59; N 2.40 -2.02 0.77; N -1.58 0.43 2.82; Si 3.02 0.38 -1.17; N -1.42 1.65 -2.55; N 0.31 -0.63 -3.30; N -2.19 -1.31 -2.25; N -0.20 3.47 -0.68"}, "cell 3": {"from_its_crystal_eV": 0.59, "film's_bonds_changed": {"broken": {"Si–N": 1}, "made": {"Si–Si": 1}}, "neighbours_Å": "N 2.14, N 2.19, N 2.35, N 2.39", "guest's_Bader_charge_e": 1.4, "cell's_moment_μB": 3.0, "guest's_Hirshfeld_moment_μB": 2.68, "highest_filled_level": {"over_the_film's_valence_edge_eV": 0.63, "share_on_the_guest": 0.74}, "lowest_empty_level": {"over_the_film's_valence_edge_eV": 2.5, "share_on_the_guest": 0.77}, "atoms_within_3.6_Å_of_the_guest_xyz": "N -1.91 -0.95 -0.09; N -0.33 -0.25 -2.15; N 1.63 -1.19 1.19; N -0.50 0.06 2.34; Si 0.41 -1.43 2.30; N -0.80 2.02 -1.91; Si -1.48 -2.53 -0.19; Si 0.63 1.26 -2.79; Si 0.15 -1.86 -2.54; Si -1.74 0.70 -2.53; Si -3.19 0.14 -0.19; N -0.41 -2.87 1.39; N -2.82 1.16 1.19; N 2.06 1.70 -1.98; Si 0.45 1.54 2.94; N 1.74 -2.03 -2.07; Si -2.31 0.25 2.56; N -0.79 -3.01 -1.69"}, "cell 4": {"from_its_crystal_eV": -0.36, "film's_bonds_changed": {"broken": {"Si–N": 2}, "made": {"Si–N": 1}}, "neighbours_Å": "N 2.07, N 2.10, N 2.15, N 2.19, N 2.34, N 2.43", "guest's_Bader_charge_e": 1.4, "cell's_moment_μB": 3.0, "guest's_Hirshfeld_moment_μB": 2.47, "highest_filled_level": {"over_the_film's_valence_edge_eV": 1.52, "share_on_the_guest": 0.73}, "atoms_within_3.6_Å_of_the_guest_xyz": "N 1.31 -1.27 0.98; N -1.27 -0.31 1.64; N 0.74 0.32 -1.99; N 0.80 2.04 0.00; N -0.77 -2.17 -0.42; N -1.71 1.26 -1.18; Si -2.02 -1.48 0.68; Si 0.95 -2.51 -0.05; Si -0.86 2.52 -0.39; Si 1.68 1.68 -1.53; Si -1.20 0.54 -2.74; Si 2.00 -0.85 2.39; Si 1.77 -0.93 -2.62; N 1.68 -2.36 -1.62; N -3.19 -0.90 -0.41; Si -0.94 0.08 3.22; N -1.62 2.85 1.05; Si -3.34 0.79 -0.46; Si -1.22 -2.67 -2.03; N -1.20 -1.21 -3.16"}}}, "+1": {"mean_from_its_crystal_eV": {"r²SCAN": 0.65, "r²SCAN+rVV10": 0.53, "PBEsol": 1.17}, "mean_from_the_free_atom_eV": {"r²SCAN": -4.0, "r²SCAN+rVV10": -4.38, "PBEsol": -4.81, "HSE06": -3.75, "DD-PBE0": -3.78}, "r²SCAN_lowest_sites": {"cell 1": {"from_its_crystal_eV": 1.06, "charge_correction_in_that_eV": 0.15, "film's_bonds_changed": {"broken": {"Si–N": 6}, "made": {"Si–N": 8}}, "neighbours_Å": "N 2.03, N 2.11, N 2.27, N 2.29, N 2.57", "guest's_Bader_charge_e": 1.18, "cell's_moment_μB": 4.0, "guest's_Hirshfeld_moment_μB": 2.88, "highest_filled_level": {"over_the_film's_valence_edge_eV": 1.4, "share_on_the_guest": 0.59}, "atoms_within_3.6_Å_of_the_guest_xyz": "N 1.98 0.02 -0.48; N 0.38 2.06 0.29; N -0.80 -2.13 0.15; N -2.06 0.45 0.91; Si -0.96 1.84 1.41; N -0.38 -0.73 -2.44; Si -2.11 -1.33 1.06; Si -0.91 -2.13 -1.60; Si 3.05 -0.38 0.70; Si 0.75 2.82 -1.31; Si 2.47 0.54 -2.01; Si 2.13 2.34 0.79; N 1.24 1.67 -2.53; Si -3.26 1.47 0.17; N 2.60 -1.61 1.88; Si 0.97 -1.77 -2.97"}, "cell 2": {"from_its_crystal_eV": 0.93, "charge_correction_in_that_eV": 0.2, "film's_bonds_changed": {"broken": {"Si–N": 2}, "made": {"Si–N": 1}}, "neighbours_Å": "N 1.95, N 2.06, N 2.11, Si 2.31, N 2.35", "guest's_Bader_charge_e": 1.41, "cell's_moment_μB": 2.0, "guest's_Hirshfeld_moment_μB": 1.69, "highest_filled_level": {"over_the_film's_valence_edge_eV": 0.91, "share_on_the_guest": 0.75}, "lowest_empty_level": {"over_the_film's_valence_edge_eV": 2.3, "share_on_the_guest": 0.73}, "atoms_within_3.6_Å_of_the_guest_xyz": "N -0.08 -1.83 -0.66; N -1.88 0.56 -0.61; N 0.78 1.94 0.25; Si -1.72 -0.92 1.25; N 1.66 -0.58 1.56; Si 0.28 -1.46 -2.24; N -0.53 -0.01 -2.84; Si 0.62 -1.75 2.43; Si 1.67 2.28 -1.22; N 2.00 -1.32 -1.93; Si -1.90 0.90 -2.24; Si -0.31 2.75 1.38; Si 1.90 1.15 2.27; Si -0.79 -3.12 0.10; Si -2.96 1.25 0.50; N -1.01 -1.30 2.92; N 1.79 1.21 -2.59; N 0.37 1.90 2.79; N -2.01 2.52 1.11; N -2.29 -2.46 0.60; N -3.08 -0.02 1.63"}, "cell 3": {"from_its_crystal_eV": 0.88, "charge_correction_in_that_eV": 0.27, "film's_bonds_changed": {"broken": {"Si–N": 1}}, "neighbours_Å": "N 2.10, N 2.20, N 2.22, N 2.29", "guest's_Bader_charge_e": 1.39, "cell's_moment_μB": 2.0, "guest's_Hirshfeld_moment_μB": 2.61, "lowest_empty_level": {"over_the_film's_valence_edge_eV": 1.93, "share_on_the_guest": 0.74}, "atoms_within_3.6_Å_of_the_guest_xyz": "N -1.91 -0.86 -0.21; N 1.57 -1.11 1.07; N -0.35 -0.03 -2.19; N -0.54 0.13 2.23; Si 0.37 -1.37 2.20; Si -1.52 -2.45 -0.31; N -0.45 -2.80 1.27; Si 0.10 -1.71 -2.65; Si -3.11 0.29 -0.43; Si 0.82 1.12 -2.85; N -2.81 1.28 1.00; Si 0.39 1.64 2.82; Si -2.35 0.34 2.38; N 1.70 -1.90 -2.22; N 2.13 1.75 -2.09; N -0.83 -2.88 -1.84; Si -1.62 0.94 -3.00"}, "cell 4": {"from_its_crystal_eV": -0.26, "charge_correction_in_that_eV": 0.23, "film's_bonds_changed": {"broken": {"Si–N": 2}, "made": {"Si–N": 1}}, "neighbours_Å": "N 2.08, N 2.11, N 2.13, N 2.15, Si 2.33, N 2.48, N 2.66", "guest's_Bader_charge_e": 1.39, "cell's_moment_μB": 2.0, "guest's_Hirshfeld_moment_μB": 1.86, "highest_filled_level": {"over_the_film's_valence_edge_eV": 1.15, "share_on_the_guest": 0.7}, "atoms_within_3.6_Å_of_the_guest_xyz": "N -1.41 -0.32 1.49; N 1.17 -1.51 0.90; N 0.55 2.05 -0.20; N 0.57 0.24 -2.06; Si 1.54 -0.17 1.74; N -0.96 -2.22 -0.55; N -1.96 1.25 -1.29; Si -2.18 -1.49 0.53; Si 0.74 -2.61 -0.21; Si 1.48 1.62 -1.67; Si -1.11 2.52 -0.55; Si -1.55 0.53 -2.84; Si -1.16 0.10 3.09; Si 1.54 -0.99 -2.79; N 1.48 -2.43 -1.79; N 0.61 0.13 3.41; Si 1.23 3.04 1.17; N -1.85 2.84 0.90; N -3.41 -0.93 -0.52"}}}, "+2": {"mean_from_its_crystal_eV": {"r²SCAN": 0.63, "r²SCAN+rVV10": 0.51, "PBEsol": 1.12}, "mean_from_the_free_atom_eV": {"r²SCAN": -4.02, "r²SCAN+rVV10": -4.41, "PBEsol": -4.85, "HSE06": -4.03, "DD-PBE0": -4.05}, "r²SCAN_lowest_sites": {"cell 1": {"from_its_crystal_eV": 0.9, "charge_correction_in_that_eV": 0.63, "film's_bonds_changed": {"broken": {"Si–N": 6}, "made": {"Si–N": 7}}, "neighbours_Å": "N 2.00, N 2.11, N 2.24, N 2.29, N 2.37", "guest's_Bader_charge_e": 1.43, "cell's_moment_μB": 3.0, "guest's_Hirshfeld_moment_μB": 2.53, "highest_filled_level": {"over_the_film's_valence_edge_eV": 0.52, "share_on_the_guest": 0.69}, "lowest_empty_level": {"over_the_film's_valence_edge_eV": 2.27, "share_on_the_guest": 0.7}, "atoms_within_3.6_Å_of_the_guest_xyz": "N 2.00 0.01 -0.17; N 0.39 1.94 0.74; N -0.32 -0.80 -2.06; N -0.77 -2.10 0.46; N -1.97 0.49 1.23; Si -0.89 -2.23 -1.29; Si -1.03 1.97 1.74; Si -2.08 -1.32 1.38; Si 0.73 2.76 -0.96; N 1.27 1.65 -2.18; Si 2.53 0.53 -1.69; N -1.47 1.78 -2.17; Si 3.06 -0.39 1.03; Si -0.96 0.46 -3.13; Si 1.04 -1.83 -2.62; Si 2.14 2.33 1.17"}, "cell 2": {"from_its_crystal_eV": 0.36, "charge_correction_in_that_eV": 0.47, "film's_bonds_changed": {"broken": {"Si–N": 3}, "made": {"Si–N": 3}}, "neighbours_Å": "N 1.99, N 2.01, N 2.17, N 2.32, N 2.38, Si 2.54", "guest's_Bader_charge_e": 1.42, "cell's_moment_μB": 3.0, "guest's_Hirshfeld_moment_μB": 2.44, "highest_filled_level": {"over_the_film's_valence_edge_eV": 0.78, "share_on_the_guest": 0.75}, "lowest_empty_level": {"over_the_film's_valence_edge_eV": 2.77, "share_on_the_guest": 0.59}, "atoms_within_3.6_Å_of_the_guest_xyz": "N -0.48 1.09 -1.59; N -0.81 -0.35 1.81; N 2.00 0.70 0.46; N -1.87 -1.09 -0.84; N 0.28 -2.35 0.26; Si -0.49 -2.13 -1.29; Si -1.93 0.32 -1.93; Si -0.93 -2.09 1.54; Si 0.50 2.31 -2.08; Si 2.66 -0.58 1.76; Si 2.97 0.76 -1.05; N 0.69 -1.90 -2.57; Si 1.98 2.37 1.14; N 0.43 3.13 1.19; Si -2.17 0.29 2.66; N 2.13 1.69 -2.20; N 1.65 -0.28 3.09; Si -0.04 -0.73 3.45"}, "cell 3": {"from_its_crystal_eV": 1.05, "charge_correction_in_that_eV": 0.9, "film's_bonds_changed": "none", "neighbours_Å": "N 2.10, N 2.17, N 2.25, N 2.28", "guest's_Bader_charge_e": 1.39, "cell's_moment_μB": 3.0, "guest's_Hirshfeld_moment_μB": 2.62, "highest_filled_level": {"over_the_film's_valence_edge_eV": -0.22, "share_on_the_guest": 0.74}, "lowest_empty_level": {"over_the_film's_valence_edge_eV": 1.54, "share_on_the_guest": 0.75}, "atoms_within_3.6_Å_of_the_guest_xyz": "N -1.91 -0.86 -0.25; N 1.56 -1.09 1.04; N -0.37 0.00 -2.22; N -0.54 0.15 2.21; Si 0.36 -1.36 2.17; Si -1.51 -2.45 -0.35; N -0.45 -2.80 1.23; Si 0.80 1.17 -2.80; Si -3.12 0.28 -0.45; Si 0.10 -1.69 -2.69; N -2.83 1.27 0.96; Si 0.39 1.66 2.82; Si -2.36 0.37 2.35; N 1.69 -1.86 -2.24; N 2.13 1.80 -2.09; N -0.82 -2.86 -1.88; Si -1.68 0.89 -3.01"}, "cell 4": {"from_its_crystal_eV": 0.22, "charge_correction_in_that_eV": 0.84, "film's_bonds_changed": {"broken": {"Si–N": 3}, "made": {"Si–N": 1}}, "neighbours_Å": "N 1.93, N 2.00, N 2.07, N 2.13, N 2.43, N 2.83", "guest's_Bader_charge_e": 1.57, "cell's_moment_μB": 1.0, "guest's_Hirshfeld_moment_μB": 1.02, "highest_filled_level": {"over_the_film's_valence_edge_eV": -0.41, "share_on_the_guest": 0.74}, "lowest_empty_level": {"over_the_film's_valence_edge_eV": 1.17, "share_on_the_guest": 0.67}, "atoms_within_3.6_Å_of_the_guest_xyz": "N 1.09 -1.38 0.80; N -1.43 -0.19 1.38; N 0.56 0.26 -1.97; N 0.46 2.07 -0.18; Si 1.50 -0.10 1.76; N -1.01 -2.13 -0.59; Si 0.67 -2.58 -0.26; Si -2.25 -1.40 0.47; Si 1.42 1.69 -1.67; N -2.08 1.35 -1.35; Si -1.19 2.58 -0.58; Si -1.23 0.19 3.03; Si 1.49 -0.93 -2.79; N 1.42 -2.39 -1.81; N 0.53 0.18 3.37; Si -1.76 0.63 -2.91; Si 1.14 3.12 1.14"}}}, "+3": {"mean_from_its_crystal_eV": {"r²SCAN": 1.75, "r²SCAN+rVV10": 1.61, "PBEsol": 1.96}, "mean_from_the_free_atom_eV": {"r²SCAN": -2.89, "r²SCAN+rVV10": -3.3, "PBEsol": -4.02, "HSE06": -3.06, "DD-PBE0": -3.08}, "r²SCAN_lowest_sites": {"cell 1": {"from_its_crystal_eV": 2.15, "charge_correction_in_that_eV": 1.5, "film's_bonds_changed": {"broken": {"Si–N": 6}, "made": {"Si–N": 7}}, "neighbours_Å": "N 1.82, N 2.11, N 2.17, N 2.20, N 2.54", "guest's_Bader_charge_e": 1.7, "cell's_moment_μB": 2.0, "guest's_Hirshfeld_moment_μB": 1.88, "highest_filled_level": {"over_the_film's_valence_edge_eV": -1.16, "share_on_the_guest": 0.69}, "lowest_empty_level": {"over_the_film's_valence_edge_eV": 0.38, "share_on_the_guest": 0.65}, "atoms_within_3.6_Å_of_the_guest_xyz": "N 1.81 0.02 -0.21; N 0.20 1.97 0.71; N -0.48 -0.68 -2.00; N -0.94 -1.94 0.44; N -2.15 0.59 1.22; Si -1.09 -2.14 -1.31; Si -2.29 -1.19 1.38; Si -1.22 2.06 1.73; N 1.08 1.73 -2.20; Si 2.36 0.65 -1.76; Si 0.51 2.85 -0.99; Si 2.90 -0.30 1.05; Si 0.86 -1.73 -2.62; N -1.63 1.87 -2.12; Si 1.93 2.48 1.16; Si -1.13 0.57 -3.11; N 2.26 -0.82 -2.59; N 2.38 -1.50 2.19"}, "cell 2": {"from_its_crystal_eV": 1.65, "charge_correction_in_that_eV": 1.37, "film's_bonds_changed": {"broken": {"Si–N": 3}, "made": {"Si–N": 3}}, "neighbours_Å": "N 1.92, N 1.95, N 2.07, N 2.30, N 2.38, Si 2.64", "guest's_Bader_charge_e": 1.72, "cell's_moment_μB": 2.0, "guest's_Hirshfeld_moment_μB": 1.78, "highest_filled_level": {"over_the_film's_valence_edge_eV": -1.04, "share_on_the_guest": 0.64}, "lowest_empty_level": {"over_the_film's_valence_edge_eV": 0.36, "share_on_the_guest": 0.71}, "atoms_within_3.6_Å_of_the_guest_xyz": "N -0.89 -0.35 1.67; N -0.52 1.05 -1.56; N 1.92 0.67 0.38; N 0.25 -2.28 0.16; N -1.90 -1.10 -0.91; Si -0.57 -2.17 -1.39; Si -1.00 -2.11 1.44; Si -1.99 0.30 -2.00; Si 0.45 2.29 -2.14; Si 2.63 -0.62 1.71; Si 2.93 0.74 -1.14; Si 1.93 2.37 1.07; N 0.63 -1.90 -2.64; N 0.37 3.11 1.11; N 1.59 -0.29 3.02; Si -2.24 0.30 2.58; Si -0.08 -0.74 3.38; N 2.07 1.65 -2.28"}, "cell 3": {"from_its_crystal_eV": 2.07, "charge_correction_in_that_eV": 1.74, "film's_bonds_changed": {"broken": {"Si–N": 2}, "made": {"Si–N": 2}}, "neighbours_Å": "N 1.91, N 1.97, N 2.21, N 2.25, N 2.35, N 2.37", "guest's_Bader_charge_e": 1.74, "cell's_moment_μB": 2.0, "guest's_Hirshfeld_moment_μB": 1.76, "highest_filled_level": {"over_the_film's_valence_edge_eV": -1.13, "share_on_the_guest": 0.63}, "lowest_empty_level": {"over_the_film's_valence_edge_eV": 0.54, "share_on_the_guest": 0.73}, "atoms_within_3.6_Å_of_the_guest_xyz": "N 0.34 1.78 -0.61; N -1.57 -1.12 -0.40; N 1.39 -1.71 0.24; N -1.59 0.91 1.31; N 1.70 0.81 1.41; N 0.35 -0.75 -2.22; Si 0.92 2.34 0.89; Si -2.57 -0.39 0.75; Si 2.66 -0.41 0.50; Si 1.05 -2.19 -1.50; Si -1.41 -0.89 -2.73; Si -1.60 -2.81 -0.32; Si -1.90 2.57 0.81; Si -0.37 2.93 -1.68; N -2.48 0.41 -2.46; N 3.38 0.07 -0.97; N -0.48 2.90 1.95"}, "cell 4": {"from_its_crystal_eV": 1.15, "charge_correction_in_that_eV": 1.76, "film's_bonds_changed": {"broken": {"Si–N": 2}, "made": {"Si–N": 1}}, "neighbours_Å": "N 1.93, N 2.02, N 2.04, N 2.15, N 2.32, N 2.58", "guest's_Bader_charge_e": 1.73, "cell's_moment_μB": 2.0, "guest's_Hirshfeld_moment_μB": 1.78, "highest_filled_level": {"over_the_film's_valence_edge_eV": -0.92, "share_on_the_guest": 0.76}, "lowest_empty_level": {"over_the_film's_valence_edge_eV": 0.48, "share_on_the_guest": 0.71}, "atoms_within_3.6_Å_of_the_guest_xyz": "N 1.20 -1.22 0.90; N -1.31 -0.19 1.52; N 0.71 0.29 -1.89; N 0.65 2.05 -0.02; N -0.86 -2.11 -0.46; N -1.87 1.32 -1.20; Si -2.12 -1.41 0.61; Si 0.84 -2.52 -0.12; Si 1.58 1.70 -1.55; Si -0.99 2.58 -0.45; Si 1.79 -0.87 2.39; Si 1.66 -0.92 -2.65; Si -1.59 0.65 -2.80; N 1.60 -2.36 -1.67; Si -1.08 0.22 3.15; N -3.32 -0.84 -0.45; N 0.69 0.18 3.49; N -1.78 2.94 0.97; N -1.40 -1.10 -3.12; Si -1.34 -2.62 -2.08"}}}, "+4": {"mean_from_its_crystal_eV": {"r²SCAN": 4.57, "r²SCAN+rVV10": 4.4, "PBEsol": 4.38}, "mean_from_the_free_atom_eV": {"r²SCAN": -0.08, "r²SCAN+rVV10": -0.51, "PBEsol": -1.59, "HSE06": -0.08, "DD-PBE0": -0.11}, "r²SCAN_lowest_sites": {"cell 1": {"from_its_crystal_eV": 4.99, "charge_correction_in_that_eV": 2.56, "film's_bonds_changed": {"broken": {"Si–N": 6}, "made": {"Si–N": 8}}, "neighbours_Å": "N 1.81, N 2.11, N 2.18, N 2.20, N 2.49", "guest's_Bader_charge_e": 1.7, "cell's_moment_μB": 3.0, "guest's_Hirshfeld_moment_μB": 1.88, "highest_filled_level": {"over_the_film's_valence_edge_eV": -1.53, "share_on_the_guest": 0.71}, "atoms_within_3.6_Å_of_the_guest_xyz": "N 1.80 0.02 -0.24; N 0.22 2.00 0.64; N -0.94 -1.93 0.40; N -0.54 -0.60 -2.05; N -2.13 0.60 1.15; Si -1.11 -2.09 -1.36; Si -2.29 -1.20 1.33; Si -1.21 2.07 1.66; Si 2.33 0.65 -1.79; N 1.04 1.75 -2.23; Si 2.90 -0.31 1.01; Si 0.59 2.90 -1.01; Si 0.82 -1.68 -2.68; Si 1.97 2.48 1.13; Si -1.17 0.63 -3.24; N 2.24 -0.81 -2.64; N 2.41 -1.52 2.16"}, "cell 2": {"from_its_crystal_eV": 4.5, "charge_correction_in_that_eV": 2.69, "film's_bonds_changed": {"broken": {"Si–N": 3}, "made": {"Si–N": 3}}, "neighbours_Å": "N 1.84, N 1.86, N 2.04, N 2.18", "guest's_Bader_charge_e": 1.91, "cell's_moment_μB": 1.0, "guest's_Hirshfeld_moment_μB": 1.08, "lowest_empty_level": {"over_the_film's_valence_edge_eV": -0.86, "share_on_the_guest": 0.66}, "atoms_within_3.6_Å_of_the_guest_xyz": "N -0.36 0.24 -1.79; N -0.68 -1.14 1.30; N 2.03 -0.16 0.05; N 0.48 2.01 0.69; Si 2.18 1.50 0.75; N -1.75 -1.99 -1.22; Si 0.63 1.45 -2.53; Si -1.84 -0.61 -2.29; Si -0.58 2.09 2.15; N -1.94 1.11 2.18; Si -2.08 -0.57 2.27; Si -0.78 -2.95 1.08; N 0.41 -3.31 -0.14; Si 3.07 -0.15 -1.47; N 1.78 -1.13 2.71; Si -0.37 -3.02 -1.65; N -2.71 2.17 -0.14; Si 2.79 -1.54 1.40; Si 0.13 -1.58 3.10; N 2.21 0.74 -2.65; N 0.49 3.00 -1.85"}, "cell 3": {"from_its_crystal_eV": 4.96, "charge_correction_in_that_eV": 3.14, "film's_bonds_changed": {"broken": {"Si–N": 2}, "made": {"Si–N": 2}}, "neighbours_Å": "N 1.86, N 1.86, N 2.17, N 2.24, N 2.30, N 2.44", "guest's_Bader_charge_e": 1.93, "cell's_moment_μB": 1.0, "guest's_Hirshfeld_moment_μB": 1.05, "lowest_empty_level": {"over_the_film's_valence_edge_eV": -1.36, "share_on_the_guest": 0.65}, "atoms_within_3.6_Å_of_the_guest_xyz": "N 0.35 1.76 -0.48; N -1.50 -1.08 -0.22; N 1.38 -1.65 0.33; N 0.33 -0.74 -2.09; N -1.55 0.94 1.41; N 1.72 0.83 1.52; Si -2.55 -0.35 0.90; Si 0.95 2.36 1.03; Si 2.70 -0.37 0.62; Si 1.07 -2.19 -1.40; Si -1.41 -0.88 -2.74; Si -1.58 -2.80 -0.20; Si -1.89 2.60 0.94; Si -0.37 2.96 -1.57; N -2.45 0.41 -2.35; N 3.40 0.10 -0.86; N -0.32 -3.25 -1.42"}, "cell 4": {"from_its_crystal_eV": 3.85, "charge_correction_in_that_eV": 3.16, "film's_bonds_changed": {"broken": {"Si–N": 2}, "made": {"Si–N": 1}}, "neighbours_Å": "N 1.87, N 1.90, N 2.00, N 2.07, N 2.32, N 2.73", "guest's_Bader_charge_e": 1.95, "cell's_moment_μB": 1.0, "guest's_Hirshfeld_moment_μB": 0.98, "lowest_empty_level": {"over_the_film's_valence_edge_eV": -1.2, "share_on_the_guest": 0.72}, "atoms_within_3.6_Å_of_the_guest_xyz": "N 1.13 -1.23 0.84; N -1.31 -0.15 1.37; N 0.67 0.21 -1.87; N 0.55 1.99 -0.09; N -0.89 -2.07 -0.57; Si -2.19 -1.40 0.48; Si 0.79 -2.56 -0.21; N -1.97 1.34 -1.32; Si 1.51 1.67 -1.63; Si -1.09 2.58 -0.55; Si 1.76 -0.92 2.34; Si -1.13 0.21 3.07; Si 1.61 -0.97 -2.72; N 1.56 -2.39 -1.73; Si -1.73 0.65 -2.90; N 0.63 0.15 3.41; N -3.40 -0.83 -0.55; Si 1.25 3.12 1.20; N -1.86 2.95 0.88"}}}}, "doubts": ["Some of these results are doubtful; see the notes after them."], "notes_on_the_results": {"doubts": ["No lower charge than the stablest was tried.", "At charge 0 in cell 1, the guest binds to or undoes a flaw of the cell's own (N with 4 bonds), which may hold some of the charge, and may be rarer in a real film.", "At charge 0 in cell 2, the guest binds to or undoes a flaw of the cell's own (N with 2 bonds, N with 4 bonds), which may hold some of the charge, and may be rarer in a real film.", "At charge 0 in cell 3, the guest binds to or undoes a flaw of the cell's own (N with 2 bonds, N with 4 bonds), which may hold some of the charge, and may be rarer in a real film.", "At charge 0 in cell 4, the guest binds to or undoes a flaw of the cell's own (N with 2 bonds, N with 4 bonds), which may hold some of the charge, and may be rarer in a real film.", "At charge +1 in cell 1, the guest binds to or undoes a flaw of the cell's own (N with 2 bonds, N with 4 bonds, Si with 5 bonds), which may hold some of the charge, and may be rarer in a real film.", "At charge +1 in cell 1, the film ends 0.45 eV lower in r²SCAN once the guest is taken out again, and that gain isn't counted.", "At charge +1 in cell 2, the guest binds to or undoes a flaw of the cell's own (Si with 5 bonds), which may hold some of the charge, and may be rarer in a real film.", "At charge +1 in cell 3, the guest binds to or undoes a flaw of the cell's own (N with 2 bonds, N with 4 bonds), which may hold some of the charge, and may be rarer in a real film.", "At charge +1 in cell 4, the guest binds to or undoes a flaw of the cell's own (N with 2 bonds, N with 4 bonds, Si with 5 bonds), which may hold some of the charge, and may be rarer in a real film.", "At charge +1, the cells' sites rank quite differently in PBEsol than in r²SCAN, so the mean there is probably too high, and its levels unsure.", "At charge +2 in cell 1, the guest binds to or undoes a flaw of the cell's own (N with 2 bonds, N with 4 bonds, Si with 5 bonds), which may hold some of the charge, and may be rarer in a real film.", "At charge +2 in cell 1, the film ends 0.45 eV lower in r²SCAN once the guest is taken out again, and that gain isn't counted.", "At charge +2 in cell 2, the guest binds to or undoes a flaw of the cell's own (N with 2 bonds, N with 4 bonds), which may hold some of the charge, and may be rarer in a real film.", "At charge +2 in cell 3, the guest binds to or undoes a flaw of the cell's own (N with 2 bonds), which may hold some of the charge, and may be rarer in a real film.", "At charge +2 in cell 4, the guest binds to or undoes a flaw of the cell's own (N with 2 bonds, N with 4 bonds, Si with 5 bonds), which may hold some of the charge, and may be rarer in a real film.", "At charge +2, the cells' sites rank quite differently in PBEsol than in r²SCAN, so the mean there is probably too high, and its levels unsure.", "At charge +3 in cell 1, the guest binds to or undoes a flaw of the cell's own (N with 2 bonds, N with 4 bonds, Si with 5 bonds), which may hold some of the charge, and may be rarer in a real film.", "At charge +3 in cell 1, the film ends 0.45 eV lower in r²SCAN once the guest is taken out again, and that gain isn't counted.", "At charge +3 in cell 2, the guest binds to or undoes a flaw of the cell's own (N with 2 bonds, N with 4 bonds), which may hold some of the charge, and may be rarer in a real film.", "At charge +3 in cell 3, the guest binds to or undoes a flaw of the cell's own (N with 2 bonds), which may hold some of the charge, and may be rarer in a real film.", "At charge +3 in cell 4, the guest binds to or undoes a flaw of the cell's own (N with 2 bonds, Si with 5 bonds), which may hold some of the charge, and may be rarer in a real film.", "At charge +4 in cell 1, in r²SCAN, r²SCAN+rVV10, PBEsol, HSE06 and DD-PBE0, a hole lies in the film, or in a new bond between its anions.", "At charge +4 in cell 1, the state in r²SCAN, r²SCAN+rVV10, HSE06 and DD-PBE0 has a moment of about 3 μB, but the structure was found with 1.", "At charge +4 in cell 1, the guest binds to or undoes a flaw of the cell's own (N with 2 bonds, N with 4 bonds, Si with 5 bonds), which may hold some of the charge, and may be rarer in a real film.", "At charge +4 in cell 1, the film ends 0.45 eV lower in r²SCAN once the guest is taken out again, and that gain isn't counted.", "At charge +4 in cell 2, the guest binds to or undoes a flaw of the cell's own (N with 2 bonds, N with 4 bonds), which may hold some of the charge, and may be rarer in a real film.", "At charge +4 in cell 3, the guest binds to or undoes a flaw of the cell's own (N with 2 bonds), which may hold some of the charge, and may be rarer in a real film.", "At charge +4 in cell 4, the guest binds to or undoes a flaw of the cell's own (N with 2 bonds, Si with 5 bonds), which may hold some of the charge, and may be rarer in a real film.", "At charge +4, the cells' sites rank quite differently in PBEsol than in r²SCAN, so the mean there is probably too high, and its levels unsure."]}, "run_times": ["the guest's starting places, by geometry alone, 4 runs: 14 to 40 s each on 4 vCPUs (Intel Xeon).", "relaxations with a learned potential, and not DFT, 40 runs (113 atoms): 3 to 30 s each on one shared H100.", "relaxations at each charge, in r²SCAN at the searches' cutoff, in our DFT code, 4 runs (113 atoms): 197 to 266 s each on one H100.", "relaxations at each charge, in r²SCAN at the searches' cutoff, in our DFT code, 5 runs (113 atoms): 136 to 522 s each on 4 vCPUs (AMD EPYC 9755).", "relaxations of the film with the guest taken out, in r²SCAN at the searches' cutoff, in our DFT code, 8 runs (112 atoms): 116 to 507 s each on 4 vCPUs (AMD EPYC 9755).", "single points in r²SCAN, with the search for lower states, in our DFT code, 8 runs (112 atoms): 47 to 184 s each on 8 vCPUs (AMD EPYC 9755).", "single points in r²SCAN, then r²SCAN+rVV10, then PBEsol, with the search for lower states, in our DFT code, 24 runs (112 to 113 atoms): 47 to 287 s each on 8 vCPUs (AMD EPYC, AMD EPYC 9755, Intel Xeon).", "single points in HSE06, then DD-PBE0, with the search for lower states, in our DFT code, 4 runs (112 atoms): 13 to 22 s each on one H200.", "single points in HSE06, then DD-PBE0, with the search for lower states, in our DFT code, 20 runs (113 atoms): 23 to 55 s each on one H100.", "the free atom in r²SCAN, in our DFT code (1 atoms): 92 s on 8 vCPUs (AMD EPYC).", "the free atom in r²SCAN+rVV10, in our DFT code (1 atoms): 97 s on 8 vCPUs (AMD EPYC).", "the free atom in PBEsol, in our DFT code (1 atoms): 85 s on 8 vCPUs (AMD EPYC).", "the free atom in HSE06, in our DFT code (1 atoms): 114 s on 8 vCPUs (AMD EPYC).", "the free atom in DD-PBE0, in our DFT code (1 atoms): 175 s on 8 vCPUs (AMD EPYC 9755).", "the guest's own crystal, relaxed in r²SCAN, in our DFT code (1 atoms): 15 s on 8 vCPUs (AMD EPYC).", "the guest's own crystal, relaxed in r²SCAN+rVV10, in our DFT code (1 atoms): 14 s on 8 vCPUs (AMD EPYC).", "the guest's own crystal, relaxed in PBEsol, in our DFT code (1 atoms): 9 s on 8 vCPUs (AMD EPYC)."]}